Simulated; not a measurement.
{"formula": "KNd3Te8", "space_group": "P2_1/c", "property": "orbital make-up of the electronic states", "method": {"name": "r²SCAN+rVV10, with Löwdin's projections of the states", "program": "our DFT code", "known_error": "In our tests on 61 crystals, our DFT code and VASP agreed within 0.05 eV on a centre and 1 point on a share nine times in ten, but another choice of orbitals often changes a share by 10 to 60% of itself, and typically moves a centre by 0.1 eV, or by 0.3 for an early metal's d and 0.7 for a metal's p."}, "notes": ["Our DFT code projects the states on free atoms' orbitals, made orthogonal by Löwdin's method, and our own script averages over energy, so counts and shares are approximate.", "A shell's centre is the mean energy of the middle 80% of its filled states, over all its element's atoms, and its marks are the means around their 10% and 90% points. Its count includes its share of the bonds, so a formally empty shell has one too.", "Energies are from the valence-band top, and states are counted down to −17 eV. A shell may have gaps between its marks, so its centre is a mean and needn't be a level. Weight in a distant band can pull a mark far out, and the centre too.", "The shares of the highest filled and the lowest empty state are means over any states that are degenerate with them. Those within 0.3 eV can differ, since a flatter band nearby can outweigh that state.", "The rest of the states lies in shells that aren't named, such as most elements' outer s, or in no orbital, as between the atoms. Most metals' empty p shells aren't projected on, so their neighbours' counts and shares take in part of that weight.", "The d shell of Nd is wide enough to take in part of the neighbours' states, so its weight in the filled states can be too high.", "These states are calculated without spin–orbit coupling, which would split Te 5p.", "The remaining notes are on the crystal's structure and ground state.", "Nd is calculated as trivalent, with its 4f electrons held in the core, so their moment and levels are left out. Its PAW file is pslibrary's, regenerated with an added f projector that was set by agreement with VASP.", "Without spin–orbit coupling, a narrow gap in r²SCAN+rVV10 of a compound of Sb, Te, Hg or Tl can be too wide as well as too narrow.", "With spin–orbit coupling a gap in r²SCAN+rVV10 is usually too narrow, so it needn't be nearer the real one than the gap without.", "The ground state's values with spin–orbit coupling are our DFT code's without it, plus the changes that VASP finds in r²SCAN, since our DFT code can't add it with our PAW files that hold 4f electrons in the core."], "caution": "The crystal's structure or ground state is in some doubt; see the notes after the results.", "structure": {"cell": {"a": 13.926, "b": 12.906, "c": 8.976, "beta": 99.24}, "sites": [["K", "4e", 0.0361, 0.091, 0.2591], ["Nd", "4e", 0.3438, 0.7492, 0.0864], ["Nd", "4e", 0.3475, 0.0849, 0.0799], ["Nd", "4e", 0.3496, 0.084, 0.5948], ["Te", "4e", 0.1568, 0.7243, 0.7896], ["Te", "4e", 0.1636, 0.5802, 0.5509], ["Te", "4e", 0.1644, 0.579, 0.0308], ["Te", "4e", 0.1656, 0.0967, 0.7911], ["Te", "4e", 0.1679, 0.2493, 0.542], ["Te", "4e", 0.4116, 0.5797, 0.8507], ["Te", "4e", 0.4136, 0.5855, 0.356], ["Te", "4e", 0.4171, 0.2454, 0.3545]], "relaxed_in": "r²SCAN+rVV10", "starting_structure": "a calculated one from the Materials Project"}, "values": {"filled_shells": {"K 3p": {"electrons_per_atom": 6.0, "centre_eV": -13.98, "lower_mark_eV": -14.0, "upper_mark_eV": -13.9}, "Nd 5d": {"electrons_per_atom": 2.0, "centre_eV": null, "lower_mark_eV": null, "upper_mark_eV": -0.8}, "Te 5s": {"electrons_per_atom": 1.8, "centre_eV": -10.66, "lower_mark_eV": -12.4, "upper_mark_eV": -7.9}, "Te 5p": {"electrons_per_atom": 4.4, "centre_eV": -2.24, "lower_mark_eV": -4.4, "upper_mark_eV": -0.7}}, "shares_within_0.3_eV_of_the_valence_band_top_percent": {"Te 5p": 86, "Nd 5d": 7, "Te 5s": 3, "the rest": 3}, "shares_within_0.3_eV_of_the_conduction_band_bottom_percent": {"Te 5p": 81, "Nd 5d": 11, "Te 5s": 4, "the rest": 5}, "shares_of_the_highest_filled_state_percent": {"Te 5p": 88, "Te 5s": 5, "Nd 5d": 5, "the rest": 3}, "shares_of_the_lowest_empty_state_percent": {"Te 5p": 84, "Nd 5d": 11, "Te 5s": 1, "the rest": 4}}, "ground_state": {"method": "r²SCAN+rVV10", "program": "our DFT code", "energy_above_hull_meV_per_atom": 0, "magnetic_order_without_4f_moments": "none"}, "notes_on_the_results": {"notes": ["Part of Nd 5d lies far down, among the s bands, which pull its lower mark down to −8.6 eV, and can pull its centre too, which comes out at −2.49 eV, so neither is given as a value.", "The highest energy at which K 3p holds most of the states is −13.93 eV, and the next band begins 0.95 eV above that.", "The remaining notes are on the crystal's structure and ground state.", "The ground state's band edges weren't searched for again with spin–orbit coupling, so its gap with that may be too wide."]}, "run_times": {"this_property": ["Our DFT code, r²SCAN+rVV10 single point with density of states (48 atoms, 36 k-points, 140-point k-mesh for the density of states): 21 min on 16 vCPUs (Intel Xeon)."]}}